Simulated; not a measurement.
{"formula": "Sc2CoNi", "space_group": "Amm2", "property": "orbital make-up of the electronic states", "method": {"name": "r²SCAN, with Löwdin's projections of the states", "program": "our DFT code", "known_error": "In our tests on 61 crystals, our DFT code and VASP agreed within 0.05 eV on a centre and 1 point on a share nine times in ten, but another choice of orbitals often changes a share by 10 to 60% of itself, and typically moves a centre by 0.1 eV, or by 0.3 for an early metal's d and 0.7 for a metal's p."}, "notes": ["Our DFT code projects the states on free atoms' orbitals, made orthogonal by Löwdin's method, and our own script averages over energy, so counts and shares are approximate.", "A shell's centre is the mean energy of the middle 80% of its filled states, over all its element's atoms, and its marks are the means around their 10% and 90% points. Its count includes its share of the bonds, so a formally empty shell has one too.", "Energies are from the Fermi level, and states are counted down to −12 eV, or −17 for Sc 3d. A shell may have gaps between its marks, so its centre is a mean and needn't be a level. Weight in a distant band can pull a mark far out, and the centre too.", "Densities of states are of both spins, and are converged to about 5%, except beside narrow peaks and in dips. Those at the Fermi level are averaged over about 0.1 eV, so beside a steep edge they take in its tail.", "The rest of the states lies in shells that aren't named, such as most elements' outer s, or in no orbital, as between the atoms. Most metals' empty p shells aren't projected on, so their neighbours' counts and shares take in part of that weight.", "The d shell of Sc is wide enough to take in part of the neighbours' states, so its weight in the filled states and at the Fermi level can be too high.", "The remaining notes are on the crystal's structure and ground state.", "r²SCAN puts the magnetic metals Cr, Fe and Co too low in energy beside many of their compounds, so one that has been made can seem unstable, most of all where that element is among its competing phases.", "r²SCAN can give a metal moments that are too large, or that the real one lacks, and can choose the wrong order."], "structure": {"cell": {"a": 3.828, "b": 3.49, "c": 9.924}, "sites": [["Sc", "2a", 0, 0, 0], ["Sc", "2b", 0.5, 0, 0.29], ["Co", "2a", 0, 0, 0.7146], ["Ni", "2b", 0.5, 0, 0.5717]], "relaxed_in": "r²SCAN", "starting_structure": "a calculated one from the Alexandria database"}, "values": {"filled_shells": {"Sc 3d": {"electrons_per_atom": 1.9, "centre_eV": -1.94, "lower_mark_eV": -3.6, "upper_mark_eV": -0.5}, "Co 3d": {"electrons_per_atom": 7.9, "centre_eV": -2.04, "lower_mark_eV": -3.3, "upper_mark_eV": -0.8}, "Ni 3d": {"electrons_per_atom": 8.9, "centre_eV": -2.16, "lower_mark_eV": -3.1, "upper_mark_eV": -1.1}}, "states_at_the_fermi_level_per_eV_per_atom": 0.74, "mean_states_per_eV_per_atom_in_ranges_from_the_fermi_level": {"−1.5 to 0 eV": 1.23, "−0.3 to 0 eV": 0.52, "0 to 0.3 eV": 0.89, "0 to 1.5 eV": 1.08}, "shares_at_the_fermi_level_percent": {"Sc 3d": 42, "Co 3d": 27, "Ni 3d": 11, "the rest": 20}, "states_at_the_fermi_level_per_eV_per_atom_of_its_element": {"Sc 3d": 0.62, "Co 3d": 0.79, "Ni 3d": 0.34}}, "ground_state": {"method": "r²SCAN", "program": "our DFT code", "energy_above_hull_meV_per_atom": 140, "magnetic_order": "antiferromagnetic"}, "notes_on_the_results": {"notes": ["Within 1.5 eV of the Fermi level the density of states, per eV and atom and averaged over about 0.1 eV, is highest (2.28) at −1.20 eV. Within 1.5 eV of the Fermi level it is lowest (0.43) at −0.20 eV.", "The remaining notes are on the crystal's structure and ground state.", "The crystal lies 140 meV per atom above another structure of this formula, one from Alexandria in space group P4/mmm."]}, "run_times": {"this_property": ["Our DFT code, r²SCAN single point with density of states (8 atoms, 360 k-points, 2,261-point k-mesh for the density of states, spin-polarised): 2.8 min on 16 vCPUs (Intel Xeon)."]}}